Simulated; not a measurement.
{"formula": "In5Bi2Te", "space_group": "Cm", "property": "optical response and colour of a metal", "method": {"name": "r²SCAN+rVV10", "program": "dft", "known_error": "In our tests on 21 metals, its reflectance near 633 nm missed the measured one by 4 percentage points in the median, but by 19 to 28 in copper, TiN and AuAl₂, and in an earlier test by 38 in VN."}, "notes": ["The spectrum is that of independent particles, without local fields or spin–orbit coupling. The free electrons' damping isn't calculated, but taken as 0.1 eV. The transitions between bands are smeared by 0.1 eV, and their lifetimes, which would smooth peaks and dips, are left out.", "A reflectance is a flat surface's at normal incidence, and the colour is that of its mirror reflection in daylight. They and ε are means over polarisations. The film is free-standing and has that mean ε, and the sunlight is AM1.5G. The sphere is far smaller than the wavelength, and a value for a range is a mean over photon energy.", "The lowest plasmon is taken as the first energy at which ε₁ rises through zero with an ε₂ under 2, or under 5 if that zero is sharp. The strongest peak of energy loss can lie far higher. Over 8 eV ε₁ often grazes zero, so the plasmon can be many eV wide, and another zero could have counted. Its energy hasn't been tested against measurement."], "caution": "The crystal's structure or ground state is in some doubt; see the notes after the results.", "values": {"unscreened_plasma_energy_of_free_electrons_eV": 5.5, "least_unscreened_plasma_energy_over_polarisations_eV": 5.0, "polarisation_of_plasmon_and_onset": "in the direction in which the crystal conducts best", "lowest_plasmon_eV": 12.93, "interband_onset_eV": null, "reflectance_percent": {"450 nm": 72, "550 nm": 73, "633 nm": 71, "650 nm": 71}, "permittivity_at_633_nm": {"ε1": -16, "ε2": 32}, "interband_ε2": {"0.5 eV": 95, "0.75 eV": 55, "1 eV": 44, "1.25 eV": 43, "1.5 eV": 43, "2 eV": 31, "3 eV": 13, "5 eV": 3.8}, "plasmonic_quality_−ε1/ε2_at_633_nm": 0.52, "colour_CIELAB": {"L*": 88, "a*": -2, "b*": 1, "C*": 2}, "sunlight_absorbed_by_an_opaque_piece_percent": 27, "daylight_through_a_10_nm_film_percent": 13, "width_of_hyperbolic_range_eV": 0.0, "absorption_of_a_small_sphere_in_water_um2_per_um3": {"400 to 700 nm": 9.6, "700 to 1350 nm": 3.1}, "mean_interband_ε2_from_800_to_2500_nm": 52}, "structure": {"cell": {"a": 6.726, "b": 12.148, "c": 6.58, "beta": 120.36}, "sites": [["In", "2a", 0, 0, 0], ["In", "2a", 0.0185, 0, 0.503], ["In", "2a", 0.5094, 0, 0.9249], ["In", "4b", 0.0085, 0.2434, 0.3708], ["Bi", "4b", 0.0087, 0.2471, 0.8775], ["Te", "2a", 0.5139, 0, 0.3897]], "relaxed_in": "r²SCAN+rVV10", "starting_structure": "a calculated one from the Alexandria database"}, "ground_state": {"method": "r²SCAN+rVV10", "program": "dft", "energy_above_hull_meV_per_atom": 45, "magnetic_order": "none"}, "notes_on_the_results": {"notes": ["The free electrons' plasma energy is 5.50 eV (6.2 along b, 5.3 at 3° from a and 5.0 nearly perpendicular to the ab plane). The plasmon is given for light polarised in the direction in which the crystal conducts best. With the transitions between bands, the lowest plasmon lies at 12.93 eV, where that polarisation's ε₁ rises through zero and ε₂, with the free electrons' part, is 0.35.", "For light polarised in the direction in which the crystal conducts best, the ε₂ of the transitions between bands is already over 1 at 0.3 eV, the lowest energy that is looked at, so no onset is given. A clear window, in which it stays under 1 just above the plasmon, is looked for only where the plasmon lies under 5 eV.", "At 633 nm, depending on the polarisation, the reflectance runs from 70 to 73%, a contrast of 2 points by the unrounded values.", "The absorption of a small sphere of it in water has no strong, clear peak between 0.5 and 5 eV, but rises to 123 μm² per μm³ by 5 eV. The sphere's plasmon needs ε₁ near −3.5 and a small ε₂.", "The remaining notes are on the crystal's structure and ground state.", "The crystal's relaxation moved far from the starting structure."]}, "run_times": {"this_property": ["r²SCAN+rVV10 single point with independent-particle optics (8 atoms, 256 k-points, 64 empty bands): 12 min on 16 vCPUs (AMD EPYC)."]}}